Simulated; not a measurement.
{"property": "hyperfine couplings of a paramagnetic defect, as ESR and ENDOR would see them", "host": "θ-Al₂O₃", "formula": "Al2O3", "defect": "Mg on a site of Al next to a vacancy of O", "symbol": "Mg_Al–v_O", "charge": 0, "spin_S": "1/2", "lies_on": "site 1 of O's 3 kinds (3 Al at a mean 1.83 Å in the crystal) and site 2 of Al's 2 kinds (6 O at a mean 1.93 Å in the crystal)", "method": "Every coupling is calculated by DFT, and not measured, in the plane-wave PAW program VASP 6.6.1 (a patched build), with the tensors as in Szász, Hornos, Marsman and Gali (Phys. Rev. B 88, 075202). Each is under its method's name: the screened hybrid HSE06; DD-PBE0, an unscreened hybrid with a share of 1/ε∞ = 0.332 of exact exchange (with ε∞ from r²SCAN in our DFT code); the meta-GGA r²SCAN; or the GGA PBEsol. With less exact exchange a trapped carrier tends to spread further. The cell has 190 sites, on r²SCAN's lattice from our DFT code, with the Γ point alone, a cutoff of 405 eV and the PAW files Al_GW, Mg_pv and O. The starting structure and the spin came from an earlier search over sites, shapes and spins, in r²SCAN and HSE06 in our DFT code. HSE06 relaxed it at that spin, aiming at forces under 0.05 eV/Å. Each method was then made self-consistent at that one structure and spin, from HSE06's orbitals. The contact term includes VASP's perturbative term for the core's polarisation at O, which VASP finds with a GGA's potential in every method. It leaves out the frozen core's polarisation at Al and Mg. The calculation is scalar-relativistic, with no spin–orbit coupling, and so has no g shift and no orbital term. It has no vibrations either. Nuclear spins, moments and abundances are from EasySpin's table, after Stone (IAEA INDC(NDS)-0658 and 0650).", "lab_check": "For nuclei other than transition-metal guests' own, the method passed its check against 73 measured couplings of 45 centres: HSE06's median error in a coupling's size was 7%, with 65 within 30%. DD-PBE0's was 7%, r²SCAN's 10% and PBEsol's 19%. HSE06's median error in 16 measured quadrupole couplings' sizes was 8%, and 58 of 71 centres had the point group of their source's model. Signs weren't checked, and many of the measured values were read from abstracts or from others' tables. Another 8 measured centres have no finished calculation.", "known_error": "In tests in HSE06 on a few centres, the largest coupling of the atom with the most spin changed by up to 7% in a cell twice as large (5 centres, in SiC, AlN, Si₃N₄ and HfO₂), by up to 3% with a higher cutoff and finer grids (9 centres), and by under 1% when relaxed further (10). In the first two of those tests, weaker couplings changed by up to 11% and 6%. All of those were at the Γ point. For five more centres in smaller cells of InGaZnO₄, In₂O₃ and ZnO, three of them at a mean-value point, the higher cutoff and finer grids changed none by over 4%. In narrower gaps the spin reaches further, and the errors are larger: for Se⁺ in Si, in PBEsol, 512 sites on a mesh changed the nearest Si's coupling by about 20%, and a weaker one by over a factor of two. Each PAW file was tested on a few small radicals or free ions, against all-electron X2C in PySCF in the same functional, with the coupling's operator by our own code. Each isotope below has VASP's error in a for the worst test with s-like spin, and for the worst with pure p or d spin, whose a comes from polarisation alone, where there was such a test. Those errors are percentages of the all-electron HSE06 value, and a positive one lies on the side away from zero. With p or d spin, much of r²SCAN's and PBEsol's difference from HSE06 in a is this error in the core's treatment, so b and the atoms' spins compare the functionals more fairly. The field gradients weren't tested in that way. Quadrupole couplings of B, Zn, Ga, Ge and In may be somewhat off. Searching 61 defects again, with three times the random moves, found a lower state at 7 of their 183 stable charges (4%).", "definitions": "Couplings are for H = S·A·I, with the state's whole spin S, and include the sign of the isotope's magnetic moment. The isotropic part a is the contact term. The axial part b is half of the dipolar principal value of largest size, so an axial tensor has a + 2b along its axis and a − b across it. At g = 2, 28.0 MHz splits a line by 1 mT. Vzz is the electric field gradient's principal value of largest size, and η is |Vxx − Vyy|/|Vzz|. In the methods other than HSE06, b and Vzz are from the principal values whose axes lie nearest to HSE06's. An atom's spin is the net spin, in electrons, of all the space that is nearer to it than to any other atom, so a vacancy's is shared among its neighbours. The parts by angular momentum are those within its PAW sphere, which misses much of a diffuse orbital and can take in some of a neighbour's. Places are in Å from the defect's middle. They and the axes are in the Cartesian frame of the primitive cell below. A small v is a vacancy.", "notes": ["In the search this charge was never the lowest, at any Fermi level in the gap, so it would be seen only out of equilibrium, as after light or irradiation.", "The quadrupole coupling of Al may be somewhat too small, through its PAW file."], "structure_in_HSE06": {"in_words": "One Mg lies on a 6-fold site of Al, with 5 O at 1.95 to 2.10 Å. A 3-fold site of O is empty, 1.98 Å from the Mg.", "atoms_as_element_x_y_z_spin": ["Mg 0.18 -0.77 -0.60 0.11", "Al 0.22 0.77 2.35 0.46", "O 2.07 -0.67 -0.16 0.02", "O -0.23 -2.27 0.64 0.01", "O -1.76 -0.66 -1.20 0.01", "O 0.28 -2.26 -1.97 0.00", "Al 0.19 2.36 -0.70 0.12", "O 0.29 0.88 -1.89 0.02"]}, "spin_on_all_atoms_by_element": {"HSE06": {"Al": 0.59, "Mg": 0.11, "O": 0.29}, "DD-PBE0": {"Al": 0.6, "Mg": 0.11, "O": 0.29}, "r²SCAN": {"Al": 0.59, "Mg": 0.11, "O": 0.3}, "PBEsol": {"Al": 0.58, "Mg": 0.11, "O": 0.32}}, "isotopes": {"²⁵Mg": {"I": "5/2", "γ/2π_MHz/T": -2.608, "Q_barn": 0.199, "natural_abundance_percent": 10.0, "tests_on_radicals": {"with s-like spin": {"all_electron_a_in_HSE06_MHz": -177, "VASP's_error_percent": {"HSE06": 0, "r²SCAN": -6, "PBEsol": 0}}, "VASP's_error_in_b_in_HSE06_percent": 1}}, "²⁷Al": {"I": "5/2", "γ/2π_MHz/T": 11.103, "Q_barn": 0.1466, "natural_abundance_percent": 100.0, "tests_on_radicals": {"with s-like spin": {"all_electron_a_in_HSE06_MHz": 640, "VASP's_error_percent": {"HSE06": -1, "r²SCAN": -5, "PBEsol": 0}}, "with pure p spin": {"all_electron_a_in_HSE06_MHz": -118, "VASP's_error_percent": {"HSE06": 4, "r²SCAN": 11, "PBEsol": -4}}, "VASP's_error_in_b_in_HSE06_percent": 0}}, "¹⁷O": {"I": "5/2", "γ/2π_MHz/T": -5.774, "Q_barn": -0.0256, "natural_abundance_percent": 0.038, "tests_on_radicals": {"with s-like spin": {"all_electron_a_in_HSE06_MHz": -275, "VASP's_error_percent": {"HSE06": 3, "r²SCAN": 15, "PBEsol": 6}}, "with pure p spin": {"all_electron_a_in_HSE06_MHz": -58.8, "VASP's_error_percent": {"HSE06": 5, "r²SCAN": 69, "PBEsol": 19}}, "VASP's_error_in_b_in_HSE06_percent": 2}}}, "about_the_shells": "No symmetry was imposed on the runs. The approximate point group has those of the crystal's operations that keep the nearby atoms within 0.07 Å (0.2 Å in a flexible network, if its bonds match), and the main spins and their couplings within 15%, in HSE06 or on a mesh if one was run. Spins and tensors are averaged over it, since the supercell and its k-point often have less symmetry than the defect. Where they split like nuclei by more than that, the group found is too low. A shell is the nuclei of one element that lie about as far from the defect's middle and whose principal values match within about 5% of the largest, by symmetry or by chance. Its values are their mean, and its place, neighbours and axis are those of one of them. Only the defect's own atoms, those with the most spin and the most strongly coupled are given, and none that lies nearly as close to the defect's image in the next cell. The values are for one frozen structure, whose spin can be gathered on fewer atoms than ESR finds. A real centre that hops or tunnels between like distortions shows their average, and one on another of the host's sites may differ.", "approximate_point_group": "C1", "shells": [{"nucleus": "²⁵Mg", "count": 1, "role": "the defect's own", "place_Å": "0.18 -0.77 -0.60", "from_the_nearest_atom_with_the_most_spin_Å": 3.33, "neighbours": "5 O at 1.95 to 2.10 Å", "spin_on_each_atom": {"HSE06": 0.11, "DD-PBE0": 0.111, "r²SCAN": 0.106, "PBEsol": 0.108}, "spin_in_its_sphere_in_HSE06": {"s": 0.003, "p": 0.005, "d": 0.003}, "isotropic_a_MHz": {"HSE06": -7.17, "DD-PBE0": -6.97, "r²SCAN": -6.51, "PBEsol": -8.34}, "axial_b_MHz": {"HSE06": -1.12, "DD-PBE0": -1.13, "r²SCAN": -1.13, "PBEsol": -1.08}, "principal_values_in_HSE06_MHz": [-9.42, -6.06, -6.04], "axis_of_b_in_HSE06": "-0.16 0.70 0.69", "quadrupole_coupling_eQVzz/h_MHz": {"HSE06": 13.4, "DD-PBE0": 13.4, "r²SCAN": 13.2, "PBEsol": 12.7}, "η_in_HSE06": 0.45}, {"nucleus": "²⁷Al", "count": 1, "role": "the one with the most spin in HSE06", "place_Å": "0.22 0.77 2.35", "neighbours": "3 O at 1.74 to 1.78 Å", "spin_on_each_atom": {"HSE06": 0.456, "DD-PBE0": 0.46, "r²SCAN": 0.455, "PBEsol": 0.429}, "spin_in_its_sphere_in_HSE06": {"s": 0.058, "p": 0.074, "d": 0.012}, "isotropic_a_MHz": {"HSE06": 529, "DD-PBE0": 530, "r²SCAN": 545, "PBEsol": 523}, "axial_b_MHz": {"HSE06": 31.0, "DD-PBE0": 31.3, "r²SCAN": 30.9, "PBEsol": 29.0}, "principal_values_in_HSE06_MHz": [591, 498, 498], "axis_of_b_in_HSE06": "0.37 -0.01 0.93", "quadrupole_coupling_eQVzz/h_MHz": {"HSE06": 8.56, "DD-PBE0": 8.53, "r²SCAN": 7.6, "PBEsol": 8.88}, "η_in_HSE06": 0.57}, {"nucleus": "²⁷Al", "count": 1, "place_Å": "0.19 2.36 -0.70", "from_the_nearest_atom_with_the_most_spin_Å": 3.45, "neighbours": "5 O at 1.85 to 1.91 Å", "spin_on_each_atom": {"HSE06": 0.118, "DD-PBE0": 0.118, "r²SCAN": 0.117, "PBEsol": 0.119}, "spin_in_its_sphere_in_HSE06": {"s": 0.005, "p": 0.011, "d": 0.006}, "isotropic_a_MHz": {"HSE06": 42.4, "DD-PBE0": 39.1, "r²SCAN": 46.6, "PBEsol": 55.4}, "axial_b_MHz": {"HSE06": 5.81, "DD-PBE0": 5.69, "r²SCAN": 5.77, "PBEsol": 6.1}, "principal_values_in_HSE06_MHz": [54.0, 36.6, 36.5], "axis_of_b_in_HSE06": "-0.17 -0.69 0.70", "quadrupole_coupling_eQVzz/h_MHz": {"HSE06": 8.96, "DD-PBE0": 9.08, "r²SCAN": 8.4, "PBEsol": 8.57}, "η_in_HSE06": 0.23}, {"nucleus": "¹⁷O", "count": 1, "place_Å": "1.16 2.22 2.57", "from_the_nearest_atom_with_the_most_spin_Å": 1.74, "neighbours": "3 Al at 1.74 to 1.89 Å", "spin_on_each_atom": {"HSE06": 0.041, "DD-PBE0": 0.041, "r²SCAN": 0.042, "PBEsol": 0.042}, "spin_in_its_sphere_in_HSE06": {"s": 0.004, "p": 0.029}, "isotropic_a_MHz": {"HSE06": -32.6, "DD-PBE0": -33.2, "r²SCAN": -33.8, "PBEsol": -30.9}, "core's_part_of_a_in_HSE06_MHz": 4.62, "axial_b_MHz": {"HSE06": -6.53, "DD-PBE0": -6.55, "r²SCAN": -6.86, "PBEsol": -6.34}, "principal_values_in_HSE06_MHz": [-45.6, -26.3, -25.8], "axis_of_b_in_HSE06": "0.50 0.48 0.72", "quadrupole_coupling_eQVzz/h_MHz": {"HSE06": 4.03, "DD-PBE0": 4.04, "r²SCAN": 3.88, "PBEsol": 3.79}, "η_in_HSE06": 0.33}, {"nucleus": "¹⁷O", "count": 1, "place_Å": "1.16 -0.69 2.57", "from_the_nearest_atom_with_the_most_spin_Å": 1.74, "neighbours": "3 Al at 1.74 to 1.89 Å", "spin_on_each_atom": {"HSE06": 0.038, "DD-PBE0": 0.038, "r²SCAN": 0.039, "PBEsol": 0.039}, "spin_in_its_sphere_in_HSE06": {"s": 0.004, "p": 0.027}, "isotropic_a_MHz": {"HSE06": -31.1, "DD-PBE0": -31.7, "r²SCAN": -32.4, "PBEsol": -29.8}, "core's_part_of_a_in_HSE06_MHz": 4.36, "axial_b_MHz": {"HSE06": -6.16, "DD-PBE0": -6.18, "r²SCAN": -6.44, "PBEsol": -5.95}, "principal_values_in_HSE06_MHz": [-43.5, -25.2, -24.8], "axis_of_b_in_HSE06": "0.49 -0.49 0.72", "quadrupole_coupling_eQVzz/h_MHz": {"HSE06": 4.05, "DD-PBE0": 4.07, "r²SCAN": 3.9, "PBEsol": 3.8}, "η_in_HSE06": 0.32}, {"nucleus": "¹⁷O", "count": 1, "place_Å": "-1.07 0.77 3.57", "from_the_nearest_atom_with_the_most_spin_Å": 1.78, "neighbours": "4 Al at 1.78 to 1.99 Å", "spin_on_each_atom": {"HSE06": 0.02, "DD-PBE0": 0.019, "r²SCAN": 0.019, "PBEsol": 0.02}, "spin_in_its_sphere_in_HSE06": {"s": 0.002, "p": 0.015}, "isotropic_a_MHz": {"HSE06": -18.1, "DD-PBE0": -18.2, "r²SCAN": -18.4, "PBEsol": -17.9}, "core's_part_of_a_in_HSE06_MHz": 2.3, "axial_b_MHz": {"HSE06": -3.45, "DD-PBE0": -3.44, "r²SCAN": -3.49, "PBEsol": -3.37}, "principal_values_in_HSE06_MHz": [-25.0, -14.7, -14.6], "axis_of_b_in_HSE06": "-0.33 -0.01 0.95", "quadrupole_coupling_eQVzz/h_MHz": {"HSE06": -1.13, "DD-PBE0": -1.12, "r²SCAN": -1.04, "PBEsol": -1.06}, "η_in_HSE06": 0.18}, {"nucleus": "¹⁷O", "count": 1, "place_Å": "1.97 2.22 -0.20", "from_the_nearest_atom_with_the_most_spin_Å": 3.42, "neighbours": "3 Al at 1.77 to 1.85 Å", "spin_on_each_atom": {"HSE06": 0.026, "DD-PBE0": 0.026, "r²SCAN": 0.026, "PBEsol": 0.027}, "spin_in_its_sphere_in_HSE06": {"s": 0.002, "p": 0.012}, "isotropic_a_MHz": {"HSE06": -16.8, "DD-PBE0": -16.8, "r²SCAN": -18.2, "PBEsol": -16.9}, "core's_part_of_a_in_HSE06_MHz": 1.82, "axial_b_MHz": {"HSE06": -2.78, "DD-PBE0": -2.8, "r²SCAN": -3.15, "PBEsol": -2.72}, "principal_values_in_HSE06_MHz": [-22.3, -14.0, -14.0], "axis_of_b_in_HSE06": "0.74 0.48 -0.47", "quadrupole_coupling_eQVzz/h_MHz": {"HSE06": 4.27, "DD-PBE0": 4.28, "r²SCAN": 4.13, "PBEsol": 4.02}, "η_in_HSE06": 0.36}, {"nucleus": "¹⁷O", "count": 1, "place_Å": "0.29 0.88 -1.89", "from_the_nearest_atom_with_the_most_spin_Å": 4.24, "neighbours": "3 Al at 1.80 to 1.95 Å and 1 Mg at 2.10 Å", "spin_on_each_atom": {"HSE06": 0.017, "DD-PBE0": 0.017, "r²SCAN": 0.018, "PBEsol": 0.018}, "spin_in_its_sphere_in_HSE06": {"s": 0.002, "p": 0.01}, "isotropic_a_MHz": {"HSE06": -15.2, "DD-PBE0": -15.1, "r²SCAN": -16.5, "PBEsol": -16.1}, "core's_part_of_a_in_HSE06_MHz": 1.56, "axial_b_MHz": {"HSE06": -2.41, "DD-PBE0": -2.43, "r²SCAN": -2.75, "PBEsol": -2.33}, "principal_values_in_HSE06_MHz": [-20.1, -12.8, -12.8], "axis_of_b_in_HSE06": "-0.01 -0.04 1.00", "quadrupole_coupling_eQVzz/h_MHz": {"HSE06": -2.17, "DD-PBE0": -2.18, "r²SCAN": -2.15, "PBEsol": -2.05}, "η_in_HSE06": 0.72}], "agreement_between_methods": {"about": "Each is against HSE06. The overlap is 1 − Σ|s − s′|/Σ(|s| + |s′|) over all atoms, and is 1 where their spins are the same. The counts and the mean are over the shells above that have a principal value of 5 MHz or more in HSE06, and the mean is of the changes' sizes, in the principal value whose axis lies nearest to that of HSE06's largest.", "DD-PBE0": {"overlap_of_the_atoms'_spins": 0.99, "shells_with_the_same_sign_of_a": "8 of 8", "same_strongest_shell": true, "mean_change_in_the_largest_principal_value_percent": 2}, "r²SCAN": {"overlap_of_the_atoms'_spins": 0.99, "shells_with_the_same_sign_of_a": "8 of 8", "same_strongest_shell": true, "mean_change_in_the_largest_principal_value_percent": 6}, "PBEsol": {"overlap_of_the_atoms'_spins": 0.97, "shells_with_the_same_sign_of_a": "8 of 8", "same_strongest_shell": true, "mean_change_in_the_largest_principal_value_percent": 7}}, "host_crystal": {"space_group": "C2/m", "primitive_cell_Å": ["0.0000 2.9100 0.0000", "-1.3533 0.0000 5.4554", "5.9045 -1.4550 -0.0128"], "supercell_matrix": [[4, -1, 0], [1, -1, -2], [3, 2, 1]], "nearest_image_Å": 12.9}, "run_times": ["a rough start in PBEsol or PBEsol+U, an HSE06 relaxation, and the couplings in HSE06 and then in the three other methods, in VASP (189 atoms): 4,662 s on 16 vCPUs (AMD EPYC)."]}